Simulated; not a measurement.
{"formula": "DyNiBi", "space_group": "F-43m", "property": "point defect", "of": {"defect": "Sn on Bi's site"}, "method": {"name": "HSE06 supercell at one k-point, with the atoms held where r²SCAN left them after a search in PBEsol, and corrected for its size", "program": "VASP 6.6.1, with our DFT code for the band gap and the permittivities, and pydefect 0.10.1 for the correction"}, "notes": ["Charges from +1 to −1 were calculated, in a supercell of 48 atoms whose images lie 11.1 Å apart. There, at one mean-value k-point, away from Γ, VASP relaxed eight defect structures with PBEsol, and then, with r²SCAN, the best at each charge that the defect held. A relaxation stops, often at its first step in the second functional, once it is predicted to gain under 4 meV more in the first or 8 meV in the second, and that gain is counted. One that runs out of steps may have up to 50 meV left. The size correction (after Kumagai and Oba) uses a static permittivity of 23.", "This method can miss carriers that trap themselves on low-spin Co in its oxides, so it may miss one on Ni here, and a shallow level may in truth be deep.", "Only the nearest neighbours are listed, so longer bonds may be left out.", "A shallow level's depth isn't the hybrid's own, since the model takes its mass and permittivity from the study in r²SCAN.", "The remaining notes are on the crystal's structure and ground state.", "Dy is calculated as trivalent, with its 4f electrons held in the core, so their moment and levels are left out. Its PAW file is pslibrary's, regenerated with an added f projector that was set by agreement with VASP.", "Without spin–orbit coupling, the gap in r²SCAN of a compound of Pb, Bi or Po can be far wider than the real one, as it is in PbTe and Bi₂Te₃.", "The ground state's values with spin–orbit coupling are our DFT code's without it, plus the changes that VASP finds in r²SCAN, since our DFT code can't add it with our PAW files that hold 4f electrons in the core."], "caution": "Some of these results are doubtful; see the notes after them.", "values": {"host_band_gap_eV": 0.31, "stable_charges": [0, -1], "transition_levels": [{"charges": "0/-1", "above_valence_band_eV": 0.01, "below_conduction_band_eV": 0.3, "kind": "shallow acceptor"}]}, "structure": {"cell": {"a": 6.428}, "sites": [["Dy", "4a", 0, 0, 0], ["Ni", "4c", 0.25, 0.25, 0.25], ["Bi", "4b", 0.5, 0.5, 0.5]], "relaxed_in": "r²SCAN", "starting_structure": "a calculated one from the Materials Project"}, "ground_state": {"method": "r²SCAN", "program": "our DFT code", "energy_above_hull_meV_per_atom": 0, "magnetic_order_without_4f_moments": "none"}, "notes_on_the_results": {"notes": ["VASP then ran HSE06 on two of the defect's structures and on the perfect cell, with the atoms held. Those are the states that were stable in r²SCAN or might become so, and the hybrid hasn't tested any other charge. The valence-band top is the perfect cell's highest level, moved by r²SCAN's step from its k-point to the true top, and the gap of 0.3 eV is HSE06's by our DFT code. These values leave out spin–orbit coupling, which narrows the ground state's gap by 0.06 eV. The 4f electrons of Dy are held in the core, so any band edge, level or trapping that they would bring is left out.", "As the Fermi level rises through the gap, the defect's charge goes from 0 to −1. (0/−1) is shallow: no deeper state of its hole was found, and a hydrogen-like model with a calculated band mass of 0.39 free-electron masses binds it by roughly 0.01 eV. No positive state was found to be stable in the gap.", "Counting from the valence-band top, the study from r²SCAN's energies, in the same gap, has (0/−1) shallow, about 0.01 eV from the valence-band top by a hydrogen-like model.", "At a charge of −1, it has 4 Ni at 2.75 Å and 6 Dy at 3.17 Å, where Bi had 4 Ni at 2.78 Å and 6 Dy at 3.21 Å.", "In HSE06 some of the charge is in a band at a charge of 0, so that state is left out.", "These further numbers aren't settled. A state at a charge of 0 isn't counted, since some of the charge is in a band. If it is counted, then by HSE06's own states, at 0 and −1, (0/−1) lies 0.24 eV inside the valence band. The energy of so spread a hole depends on the cell. At its one k-point, the perfect crystal's highest filled level lies 0.50 eV below the valence-band top, and the hole gains up to 0.12 eV by exchange with itself.", "The remaining notes are on the crystal's structure and ground state.", "The ground state's band edges weren't searched for again with spin–orbit coupling, so its gap with that may be too wide."], "on_the_method": {"known_error": "Only two deep acceptors' levels were checked, which were 0.06 and 0.13 eV deeper than measured."}}, "run_times": {"this_property": ["Our DFT code, r²SCAN single point (3 atoms, 5×5×5 k-mesh): 4 s on 4 vCPUs (AMD EPYC).", "Our DFT code, HSE06 single point (3 atoms, 6×6×6 k-mesh): 25 s on 16 vCPUs (AMD EPYC).", "Our DFT code, r²SCAN single point with band energies (3 atoms, 7×7×7 k-mesh, bands at 4 k-points): 6 s on 4 vCPUs (AMD EPYC).", "Our DFT code, r²SCAN DFPT Γ-point phonons, permittivity and Born charges with their ground state (3 atoms, 7×7×7 k-mesh, 10×10×10 non-uniform k-mesh for the field's response in a reduced basis): 2.0 min on 4 vCPUs (AMD EPYC).", "pydefect, finite-size charge corrections, 8 runs: 2 to 3 s each on 4 vCPUs (AMD EPYC), summing to 19 s.", "Its runs, timed or not, include those on the perfect crystal, and the semilocal search for the defect's structures."]}}